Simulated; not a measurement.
{"material": "amorphous Si₅₅Al₄₅ oxynitride with 42% N", "family": "silicate glasses and oxynitrides", "design": {"base": "Si", "second": "Al", "second_percent": 45, "third": null, "third_percent": 0, "fourth": null, "fourth_percent": 0, "nitrogen": 42}, "nominal_atomic_percent": {"Al": 18.24, "N": 24.97, "O": 34.49, "Si": 22.29}, "method": "The learned potential PET-MAD-S 1.6 cooled 6 melts of about 100 atoms (starting temperature 4000 to 4200 K) at 89 to 91 K/ps, with its pressure corrected to DFT's, to 45% of their starting temperature, and then to 300 K in a few ps. r²SCAN+rVV10 then relaxed each glass's atoms and volume at 0 K. Springs kept the hot anions from pairing. So fast a quench leaves more disorder than a real glass has, and the composition may really crystallise or unmix. VASP then calculated the cells in r²SCAN+rVV10 at one k-point, without spin. A cell counts as relaxed if no force is over 0.15 eV/Å. A learned potential proposes how the ions follow a strain or a field, and directions in which it slides are pinned. That can leave one cell's modulus a fifth too high. The moduli are Voigt's averages, an upper bound. Neighbours are counted within 1.32 times the cation's usual distance to its three nearest anions, and their means are over the cations. The mean bond length averages each kind of bond's median. The formation energy is from the elements' crystals and molecules, whose runs had their own cutoff and k-meshes, with no correction. The electrons' responses are plain r²SCAN's. The spectrum is of independent electrons on a finer mesh, with the empty bands raised by HSE06's shift. Tauc's line is fitted where α is 30,000 to 200,000 per cm, and no gap is given where it ends well below the cells' lowest transitions. The index is at 633 nm, from ε∞ in a finite field, with that spectrum's dispersion.", "check_against_measurements": {"summary": "Against measurements on dense films and bulk glasses of oxides and oxynitrides, this method's mean error, and its root-mean-square error in a change, were: density 1% low and 5% (45 cases); Young's modulus 18% low and 21% (29 cases); index 1% high and 3% (34 cases); dielectric constant κ 3% low and 37% (76 cases); Tauc gap 13% low and 23% (31 cases, and 1 with no value). Over amorphous materials of all sorts, they were 1% high and 2% for 50 bond lengths, and 1% high and 13% for 53 coordination numbers. No formation energy or thermal conductivity was compared.", "properties": {"density": {"bar": "met", "least_change_taken_as_resolved": "12%"}, "Young's modulus": {"bar": "missed, with an error in a change of 21% (23% among films), against a bar of 11% and 64% for predicting no change", "least_change_taken_as_resolved": "26%"}, "refractive index": {"bar": "missed, with an error in a change of 4.1% among films, against a bar of 3.5% and 19% for predicting no change", "least_change_taken_as_resolved": "7%"}, "dielectric constant κ": {"bar": "missed, with an error in a change of 37% (45% among films), against a bar of 15% and 90% for predicting no change", "least_change_taken_as_resolved": "45%"}, "Tauc gap": {"bar": "missed, with an error in a change of 23%, against a bar of 9% and 39% for predicting no change", "least_change_taken_as_resolved": "26%"}, "mean bond length": {"bar": "missed, with an error in a change of 2.7% among films, against a bar of 2% and 22% for predicting no change", "least_change_taken_as_resolved": "4%"}, "mean coordination number": {"bar": "missed, with an error in a change of 13% (15% among films), against a bar of 10% and 69% for predicting no change", "least_change_taken_as_resolved": "17%"}}}, "density_g_per_cm3": {"mean": 2.879, "standard_error": 0.044, "cells": 6}, "youngs_modulus_gpa": {"mean": 165.217, "standard_error": 7.621, "cells": 6}, "refractive_index": {"mean": 1.766, "standard_error": 0.011, "cells": 4}, "static_dielectric_constant": {"mean": 7.117, "standard_error": 0.287, "cells": 4}, "tauc_gap_ev": {"mean": 5.112, "standard_error": 0.086, "cells": 4}, "mean_coordination": {"mean": 4.123, "standard_error": 0.021, "cells": 6}, "mean_bond_length_angstrom": {"mean": 1.76, "standard_error": 0.002, "cells": 6}, "formation_energy_ev_per_atom": {"mean": -2.195, "standard_error": 0.01, "cells": 6}, "reuss_lower_bound_on_youngs_modulus_gpa": 157.187, "neighbours": {"Al": {"N": {"number": 1.9, "median_distance_angstrom": 1.89}, "O": {"number": 2.373, "median_distance_angstrom": 1.809}}, "N": {"Al": {"number": 1.393, "median_distance_angstrom": 1.89}, "Si": {"number": 1.893, "median_distance_angstrom": 1.721}}, "O": {"Al": {"number": 1.255, "median_distance_angstrom": 1.809}, "Si": {"number": 1.212, "median_distance_angstrom": 1.643}}, "Si": {"N": {"number": 2.119, "median_distance_angstrom": 1.721}, "O": {"number": 1.881, "median_distance_angstrom": 1.643}}}, "spectrum": {"note": "Near and below the gap it includes the defect states that so fast a quench leaves.", "photon_energy_ev": [4.1, 4.6, 5.1, 5.6, 6.1, 6.6, 7.1, 7.6, 8.1], "epsilon_2": [0.0, 0.004, 0.03, 0.111, 0.283, 0.519, 0.803, 1.202, 1.692]}, "notes_on_the_results": {"remarks": ["HSE06's highest filled and lowest empty levels at Γ, which may be a defect's, lie 4.71, 4.33, 4.77, 4.35 eV apart in the cells. It puts the six levels on each side of the gap 0.95 eV further apart, on average, than r²SCAN does.", "Tauc's line is fitted to the cells' mean r²SCAN spectrum of independent electrons, raised by that much, where α is 30,000 to 200,000 cm⁻¹. α first reaches 10,000 cm⁻¹ at 5.40 eV and 100,000 cm⁻¹ at 6.75 eV.", "The cells' own indices are 1.742, 1.780, 1.790, 1.752, and those cells' mean density is 2.823 g/cm³."]}, "run_times": ["melt and quench on the learned potential PET-MAD-S 1.6 (with VASP's single points, to correct its pressure), 6 runs (99 to 101 atoms): 5,156 to 11,099 s each on 4 vCPUs (AMD EPYC).", "r²SCAN+rVV10 relaxation in VASP, 6 runs (99 to 101 atoms): 136 to 396 s each on 16 vCPUs (AMD EPYC, Intel Xeon).", "r²SCAN response to a field in VASP, 4 runs (99 to 101 atoms): 322 to 1,270 s each on 16 vCPUs (AMD EPYC, Intel Xeon).", "r²SCAN+rVV10 force constants in VASP, 4 runs (99 to 101 atoms): 338 to 612 s each on 16 vCPUs (AMD EPYC, Intel Xeon).", "r²SCAN+rVV10 elastic constants in VASP, 6 runs (99 to 101 atoms): 487 to 951 s each on 16 vCPUs (AMD EPYC, Intel Xeon).", "HSE06 levels in VASP, 4 runs (99 to 101 atoms): 89 to 156 s each on 16 vCPUs (AMD EPYC).", "r²SCAN optical spectrum in VASP, 4 runs (99 to 101 atoms): 279 to 694 s each on 16 vCPUs (AMD EPYC, Intel Xeon)."]}